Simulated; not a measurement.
{"formula": "AgMnTe4", "space_group": "C2/m", "property": "Bader charges", "method": {"name": "r²SCAN+rVV10, with Bader's analysis of the density", "program": "our DFT code", "known_error": "In our tests on over 100 crystals, our DFT code's and VASP's mean charges of an element differed by 0.01 e in the median, and by about 0.3 e at most, in perchlorates, where our DFT code's match a calculation with all the electrons."}, "notes": ["Sites are numbered by element in the order of the structure's list, and are given only where an element's atoms differ by 0.05 e or more.", "A Bader charge is not an oxidation state: in a salt it's usually smaller, and in an alloy it also counts how the atoms share the space.", "Our own script averages the atoms' charges, and gives any maximum of the density on a bond between two like atoms of a non-metal or metalloid to those atoms.", "Electrons between the atoms, as in an electride, count as an atom's unless the density has a maximum there.", "The values leave out spin–orbit coupling.", "The remaining notes are on the crystal's structure and ground state.", "r²SCAN+rVV10 can give a metal moments that are too large, or that the real one lacks, and can choose the wrong order."], "caution": "The crystal's structure or ground state is in some doubt; see the notes after the results.", "values": {"mean_charges_e": {"Ag": 0.11, "Mn": 0.89, "Te": -0.25}, "charges_of_unlike_sites_e": {"Te1": -0.38, "Te2": -0.12}, "mean_basin_volumes_Å3": {"Ag": 20.5, "Mn": 12.9, "Te": 32.6}}, "structure": {"cell": {"a": 13.454, "b": 4.01, "c": 7.446, "beta": 125.33}, "sites": [["Ag", "2a", 0, 0, 0], ["Mn", "2d", 0, 0.5, 0.5], ["Te", "4i", 0.1199, 0, 0.807], ["Te", "4i", 0.3477, 0, 0.6388]], "relaxed_in": "r²SCAN+rVV10", "starting_structure": "a calculated one from the Alexandria database"}, "ground_state": {"method": "r²SCAN+rVV10", "program": "our DFT code", "energy_above_hull_meV_per_atom": 45, "magnetic_order": "ferromagnetic"}, "notes_on_the_results": {"notes": ["The remaining notes are on the crystal's structure and ground state.", "The crystal's relaxation moved far from the starting structure.", "The crystal's strongest bonds, judged by their lengths, formed layers before its relaxation, and now form a three-dimensional network."]}, "run_times": {"this_property": ["Our DFT code, r²SCAN+rVV10 single point with Bader charges (6 atoms, 576 k-points, spin-polarised): 43 s on 16 vCPUs (AMD EPYC)."]}}